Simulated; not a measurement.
{"formula": "Fe8Ni2Ge", "space_group": "C2/m", "property": "relaxed structure and formation energy", "method": {"name": "r²SCAN", "program": "dft", "known_error": "On magnetic metals in our tests, it missed measured formation enthalpies by 0.08 eV per atom and volumes by 2% on average. Its competing phases and elements may have used any of our builds. Put on one zero, their energies agreed within 0.13 meV per atom in nine of ten, but about one magnetic run in fifty ended in another state."}, "notes": ["A learned potential took the relaxation's first steps, and DFT finished it. No distortion of lower symmetry was looked for, except any that an order of spins or orbitals brings, so the crystal may be unstable against one.", "The hull is built from a list of measured and predicted phases of these elements, in the same method. Most of those were relaxed by a learned potential and then loosely by DFT, which in a few left the potential's cell as it was.", "In our tests the cohesive energies of 22 transition metals missed by 0.4 eV per atom on average, and a compound carries its elements' errors in proportion.", "The states at the Fermi level are averaged over about 0.1 eV.", "A label such as Fe1 counts that element's sites, in the structure's order.", "The formation energy is relative to ferromagnetic bcc Fe, ferromagnetic fcc Ni and diamond Ge.", "Our list of phases has no other structure of this formula, so none was compared.", "r²SCAN puts the magnetic metals Cr, Fe and Co too low in energy beside many of their compounds, so one that has been made can seem unstable, most of all where that element is among its competing phases. In our tests, the formation energies of CoSb, Co₂P, Zr₂Co, HfCo₂, FeGe, FeSi and Cr₃Si lay about 0.1 to 0.2 eV per atom above measured ones, but those of Pt's alloys with Cr or Fe (CrPt₃, FePt, FePt₃ and Fe₃Pt) lay about as far below.", "r²SCAN can give a metal moments that are too large, or that the real one lacks, and can choose the wrong order."], "structure": {"cell": {"a": 14.213, "b": 3.076, "c": 6.177, "beta": 105.98}, "sites": [["Fe", "4i", 0.0919, 0, 0.4483], ["Fe", "4i", 0.1822, 0, 0.9089], ["Fe", "4i", 0.3574, 0, 0.811], ["Fe", "4i", 0.4532, 0, 0.2786], ["Ni", "4i", 0.2755, 0, 0.3652], ["Ge", "2a", 0, 0, 0]], "relaxed_in": "r²SCAN", "before_relaxation": {"source": "a calculated one from the Alexandria database", "space_group": "C2/m", "cell": {"a": 14.162, "b": 3.052, "c": 6.188, "beta": 105.08}, "sites": [["Fe", "4i", 0.0912, 0, 0.4532], ["Fe", "4i", 0.1818, 0, 0.9127], ["Fe", "4i", 0.3592, 0, 0.8112], ["Fe", "4i", 0.4534, 0, 0.2762], ["Ni", "4i", 0.275, 0, 0.364], ["Ge", "2a", 0, 0, 0]]}}, "values": {"formation_energy_eV_per_atom": -0.028, "energy_above_hull_meV_per_atom": 59, "cohesive_energy_eV_per_atom": 4.62, "band_gap_eV": 0.0, "states_at_fermi_level_per_eV_per_atom": 0.59, "unenhanced_sommerfeld_coefficient_mJ_per_K2_per_mol_of_atoms": 1.39, "density_g_per_cm3": 8.15, "volume_Å3_per_atom": 11.8, "magnetic_order": "ferromagnetic", "kind_of_order_is_decided_in_this_method": true, "net_moment_μB_per_formula_unit": 23.1, "dimensions_of_bonding": 3, "is_polar": false, "nearest_neighbours_Å": {"Fe–Ni": 2.45, "Fe–Fe": 2.47, "Fe–Ge": 2.53}, "neighbours": {"Fe1": "3 Ni (2 at 2.46 and 1 at 2.79 Å), 8 Fe at 2.47 to 2.86 Å and 1 Ge at 2.72 Å", "Fe2": "8 Fe at 2.48 to 2.78 Å, 3 Ni (2 at 2.48 and 1 at 2.77 Å) and 1 Ge at 2.80 Å", "Fe3": "3 Ni (2 at 2.45 and 1 at 2.68 Å), 7 Fe at 2.47 to 2.89 Å and 2 Ge at 2.56 Å", "Fe4": "9 Fe at 2.49 to 2.89 Å, 2 Ge at 2.53 Å and 1 Ni at 2.72 Å", "Ni": "10 Fe at 2.45 to 2.79 Å and 2 Ni at 2.51 Å", "Ge": "12 Fe at 2.53 to 2.80 Å"}, "shortest_distances_of_other_pairs_Å": {"Ge–Ge": 3.08, "Ni–Ge": 3.94}, "lowest_mixture_of_other_formulas": [{"formula": "Fe8Ni", "space_group": "I4/mmm", "share_of_atoms": 0.598, "formation_energy_eV_per_atom": -0.044, "structure_is_from": "Alexandria"}, {"formula": "Fe9Ge", "space_group": "C2/m", "share_of_atoms": 0.217, "formation_energy_eV_per_atom": -0.05, "structure_is_by_analogy": true}, {"formula": "Ni5Ge3", "space_group": "C2/c", "share_of_atoms": 0.184, "formation_energy_eV_per_atom": -0.27, "structure_is_from": "the Materials Project"}], "energy_above_that_mixture_meV_per_atom": 59}, "run_times": {"relaxation_and_ground_state": ["The learned potential PET-OMat, first guess at the structure, which DFT may not use (11 atoms): 9 s on 4 vCPUs (AMD EPYC).", "r²SCAN single point, 2 runs (11 atoms): 24 s (80 k-points, spin-polarised) and 42 s (405 k-points, light settings) on 4 vCPUs (Intel Xeon).", "r²SCAN single point, 50 runs (spin-polarised): from 10 s (11 atoms, 405 k-points, light settings) to 2.2 min (44 atoms, 120 k-points, light settings) on 16 vCPUs, summing to 28 min.", "r²SCAN relaxation, 6 runs (spin-polarised): from 44 s (22 atoms, 144 k-points, 2 steps) to 3.7 min (22 atoms, 144 k-points, 11 steps) on 16 vCPUs (Intel Xeon), summing to 9.7 min.", "r²SCAN single point with band energies, 2 runs (11 atoms, 756 k-points, spin-polarised): 51 s (bands at 232 k-points) and 77 s (bands at 231 k-points) on 16 vCPUs (Intel Xeon).", "Together these used 11 vCPU-hours."]}}